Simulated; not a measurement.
{"formula": "SnGeVO6", "space_group": "P4_2nm", "property": "Mössbauer parameters", "of": {"nucleus": "119Sn"}, "method": {"name": "r²SCAN", "program": "dft", "known_error": "In our tests its isomer shifts missed 27 measured ones by 0.12 mm/s on average, and its splittings were typically a quarter off, and too large for tin(II)."}, "notes": ["The parameters are for atoms at rest. Velocities are for the γ ray of 23.87 keV. They are calculated without the U, on the structure and in the magnetic order that r²SCAN+U gave. The splitting has the sign of eQVzz, for the excited level's tabulated quadrupole moment Q of −132 mb (Stone, IAEA, INDC(NDS)-0833, 2021).", "The hyperfine field rests on the calculated magnetic order, leaves out its orbital and dipolar parts, and isn't given as a value. At Sb in Pd₂MnSb it was 15% too large (Phys. Rev. C 13, OSTI 7362589).", "The isomer shift is against CaSnO₃ or SnO₂, from the density at the nucleus by a straight line that is fitted to the measured shifts of 27 sites. How well it ranks similar crystals hasn't been tested.", "Spin–orbit coupling is left out, which can move the gradients at and beside Sn. In our tests it moved some heavy elements' by next to nothing, and Bi's in Bi₂Se₃ by over half.", "The gradients are those of the magnetic state, whose order, uneven filling of the orbitals or slight distortion can give a site a gradient or an asymmetry that the structure's symmetry forbids.", "The remaining notes are on the crystal's structure and ground state.", "r²SCAN+U can choose the wrong magnetic order, or give one to a crystal that really has none.", "A U can give moments to a compound with one d electron that really has none, as it does the metal SrVO₃, and VO₂, whose ions really pair."], "caution": "The crystal's structure or ground state is in some doubt; see the notes after the results.", "values": {"sites": {"Sn": {"isomer_shift_mm_per_s": 0.12, "quadrupole_splitting_mm_per_s": -0.49, "Vzz_1e21_V_per_m2": 5.88, "asymmetry": 0.04, "Vzz_axis": "at right angles to c", "contact_hyperfine_field_T": null}}}, "structure": {"cell": {"a": 4.534, "c": 9.077}, "sites": [["Sn", "2a", 0, 0, 0], ["Ge", "2a", 0, 0, 0.3342], ["V", "2a", 0, 0, 0.6663], ["O", "4c", 0.1835, 0.1835, 0.4981], ["O", "4c", 0.2012, 0.2012, 0.178], ["O", "4c", 0.2051, 0.2051, 0.8273]], "relaxed_in": "r²SCAN+U (U = 1 eV on V)", "starting_structure": "a calculated one from the Alexandria database"}, "ground_state": {"method": "r²SCAN+U", "program": "dft", "energy_above_hull_meV_per_atom": 23, "magnetic_order": "antiferromagnetic"}, "notes_on_the_results": {"notes": ["At Sn the calculation gives a contact hyperfine field of size 7.3 T.", "By Löwdin's projections, Sn's valence shell holds 0.81 s and 1.44 p electrons, of which the p orbital along the axis of Vzz holds 0.46 electrons, and the two across it 0.49 each on average. These counts move charge from anions to cations, so they compare only between sites with like neighbours, and to about 0.03 electron. In our tests an imbalance of under 0.2 electron followed the gradient poorly. In a few test crystals an s electron was worth about +3.6 mm/s of shift, and a p electron −0.4.", "The remaining notes are on the crystal's structure and ground state.", "The electrons with a U may settle in several states, and this is the lowest that a search found in this cell."]}, "run_times": {"this_property": ["r²SCAN single point (18 atoms, 75 k-points, spin-polarised): 64 s on 4 vCPUs (AMD EPYC).", "r²SCAN single point, 2 runs (18 atoms, 192 k-points, spin-polarised): 26 to 33 s each on 16 vCPUs (AMD EPYC).", "r²SCAN single point with electric field gradients (18 atoms, 192 k-points, spin-polarised): 26 s on 16 vCPUs (AMD EPYC).", "Together these used 27 vCPU-minutes."]}}